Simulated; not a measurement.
{"formula": "TaVRhIr", "space_group": "I-4m2", "property": "relaxed structure and formation energy", "method": {"name": "r²SCAN", "program": "dft", "known_error": "On magnetic metals in our tests, it missed measured formation enthalpies by 0.08 eV per atom and volumes by 2% on average. Its competing phases and elements may have used any of our builds. Put on one zero, their energies agreed within 0.13 meV per atom in nine of ten, but about one magnetic run in fifty ended in another state."}, "notes": ["A learned potential took the relaxation's first steps, and DFT finished it. No distortion of lower symmetry was looked for, except any that an order of spins or orbitals brings, so the crystal may be unstable against one.", "The values with spin–orbit coupling rest on a further run, with no atom moved and the spins started along c. All the others leave it out.", "The hull is built from a list of measured and predicted phases of these elements, in the same method. Most of those were relaxed by a learned potential and then loosely by DFT, which in a few left the potential's cell as it was.", "In our tests the cohesive energies of 22 transition metals missed by 0.4 eV per atom on average, and a compound carries its elements' errors in proportion.", "The states at the Fermi level are averaged over about 0.1 eV.", "The formation energy is relative to bcc Ta, bcc V, fcc Rh and fcc Ir.", "Our list of phases has no other structure of this formula, so none was compared.", "r²SCAN can give a metal moments that are too large, or that the real one lacks, and can choose the wrong order."], "caution": "Some of these results are doubtful; see the notes after them.", "structure": {"cell": {"a": 4, "c": 7.423}, "sites": [["Ta", "2a", 0, 0, 0], ["V", "2b", 0, 0, 0.5], ["Rh", "2c", 0, 0.5, 0.25], ["Ir", "2d", 0, 0.5, 0.75]], "relaxed_in": "r²SCAN", "before_relaxation": {"source": "a calculated one from the Alexandria database", "space_group": "I-4m2", "cell": {"a": 3.991, "c": 7.534}, "sites": [["Ta", "2a", 0, 0, 0], ["V", "2b", 0, 0, 0.5], ["Rh", "2c", 0, 0.5, 0.25], ["Ir", "2d", 0, 0.5, 0.75]]}}, "values": {"formation_energy_eV_per_atom": -0.58, "energy_above_hull_meV_per_atom": 44, "cohesive_energy_eV_per_atom": 6.88, "band_gap_eV": 0.0, "states_at_fermi_level_per_eV_per_atom": 0.58, "unenhanced_sommerfeld_coefficient_mJ_per_K2_per_mol_of_atoms": 1.38, "density_g_per_cm3": 14.74, "volume_Å3_per_atom": 14.85, "magnetic_order": "antiferromagnetic", "kind_of_order_is_decided_in_this_method": true, "net_moment_μB_per_formula_unit": 0.0, "formation_energy_with_spin_orbit_eV_per_atom": -0.585, "band_gap_with_spin_orbit_eV": 0.0, "states_at_fermi_level_with_spin_orbit_per_eV_per_atom": 0.59, "dimensions_of_bonding": 3, "is_polar": false, "nearest_neighbours_Å": {"Ta–Ir": 2.73, "Ta–Rh": 2.73, "V–Rh": 2.73}, "neighbours": {"Ta": "4 Rh at 2.73 Å, 4 Ir at 2.73 Å and 4 V at 2.83 Å [cuboctahedron]", "V": "4 Rh at 2.73 Å, 4 Ir at 2.73 Å and 4 Ta at 2.83 Å [cuboctahedron]", "Rh": "4 Ta at 2.73 Å, 4 V at 2.73 Å and 4 Ir at 2.83 Å [cuboctahedron]", "Ir": "4 Ta at 2.73 Å, 4 V at 2.73 Å and 4 Rh at 2.83 Å [cuboctahedron]"}, "shortest_distances_of_other_pairs_Å": {"Ta–Ta": 4.0, "V–V": 4.0, "Rh–Rh": 4.0, "Ir–Ir": 4.0}, "lowest_mixture_of_other_formulas": [{"formula": "TaRh2", "space_group": "I4_1/amd", "share_of_atoms": 0.375, "formation_energy_eV_per_atom": -0.633, "structure_is_from": "our own calculations"}, {"formula": "V3Ir", "space_group": "Pm-3n", "share_of_atoms": 0.333, "formation_energy_eV_per_atom": -0.563, "structure_is_from": "the Materials Project"}, {"formula": "TaIr", "space_group": "Cmcm", "share_of_atoms": 0.167, "formation_energy_eV_per_atom": -0.652, "structure_is_by_analogy": true}, {"formula": "TaIr2", "space_group": "I4_1/amd", "share_of_atoms": 0.125, "formation_energy_eV_per_atom": -0.723, "structure_is_from": "our own calculations"}], "energy_above_that_mixture_meV_per_atom": 44}, "notes_on_the_results": {"notes": ["The TaIr in the mixture lies 11 meV per atom below a measured form, which is in space group Pmma (COD 1523600).", "In its magnetic order, a distortion strains the crystal by up to 0.4%, which is averaged out in the structure that is given."]}, "run_times": {"relaxation_and_ground_state": ["The learned potential PET-OMat, first guess at the structure, which DFT may not use (4 atoms): 10 s on 4 vCPUs (AMD EPYC).", "r²SCAN single point, 8 runs: from 6 s (4 atoms, 147 k-points, spin-polarised) to 39 s (16 atoms, 200 k-points, spin-polarised, light settings) on 4 vCPUs, summing to 2.2 min.", "r²SCAN single point, 3 runs (8 atoms, spin-polarised): from 11 s (500 k-points, light settings) to 29 s (720 k-points) on 16 vCPUs (AMD EPYC), summing to 59 s.", "r²SCAN relaxation (4 atoms, 800 k-points, spin-polarised, 5 steps): 29 s on 4 vCPUs (Intel Xeon).", "r²SCAN relaxation, 3 runs (spin-polarised): from 22 s (4 atoms, 3,456 k-points, 5 steps) to 41 s (8 atoms, 720 k-points, 4 steps) on 16 vCPUs (AMD EPYC), summing to 85 s.", "r²SCAN single point with band energies (8 atoms, 720 k-points, bands at 505 k-points, spin-polarised): 49 s on 16 vCPUs (Intel Xeon).", "r²SCAN single point with density of states (8 atoms, 192 k-points, 1,536-point k-mesh for the density of states, spin-polarised): 43 s on 16 vCPUs (Intel Xeon).", "r²SCAN+SOC single point with density of states (8 atoms, 192 k-points, 1,536-point k-mesh for the density of states): 55 s on 16 vCPUs (AMD EPYC).", "Together these used 89 vCPU-minutes."]}}